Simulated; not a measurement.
{"formula": "InCrF3", "space_group": "C2/m", "property": "band gap and magnetic moments under pressure", "method": {"name": "r²SCAN+U+rVV10 (U = 1 eV on Cr), from cells of slightly less and more volume with the shape and atoms relaxed, at 0 K", "program": "dft", "known_error": "In our tests of r²SCAN on nine mostly stiff crystals without moments, the gap's dE/d ln V was on average 1.0 eV from the measured one and its dE/dP 7 meV per GPa, though a soft crystal's error per GPa can be many times that, and those tests say nothing of a magnet's slopes."}, "notes": ["Its molecules, chains or layers are only weakly bound to one another, so the modulus, and any slope per GPa, is rough.", "The remaining notes are on the crystal's structure and ground state.", "In our tests on five chlorides and bromides, the gap in r²SCAN with a U was up to 1.5 eV too narrow. We have tested no fluoride, whose gap may be several eV too narrow.", "r²SCAN+U+rVV10 can choose the wrong magnetic order, or give one to a crystal that really has none."], "caution": "Some of these results are doubtful; see the notes after them.", "structure": {"cell": {"a": 15.619, "b": 3.161, "c": 7.509, "beta": 124.18}, "sites": [["In", "4i", 0.1348, 0, 0.3448], ["Cr", "4i", 0.3761, 0, 0.1806], ["F", "4i", 0.0578, 0, 0.8713], ["F", "4i", 0.2041, 0, 0.8146], ["F", "4i", 0.4264, 0, 0.5341]], "relaxed_in": "r²SCAN+U+rVV10 (U = 1 eV on Cr)", "starting_structure": "a calculated one from the Alexandria database"}, "values": {"gap_slope_with_pressure_meV_per_GPa": -137, "gap_slope_with_log_volume_eV": 3.5, "least_direct_gap_slope_with_log_volume_eV": null, "log_moment_slope_with_log_volume": 0.04, "hydrostatic_bulk_modulus_GPa": 25.6}, "ground_state": {"method": "r²SCAN+U+rVV10", "program": "dft", "energy_above_hull_meV_per_atom": 174, "band_gap_eV": 1.21, "magnetic_order": "antiferromagnetic"}, "notes_on_the_results": {"notes": ["With 2% less and more volume (steps of 0.02 in ln V), and the shape and atoms relaxed, in the same magnetic order, the pressure changes by +0.57 and −0.46 GPa, which is a bulk modulus of 25.6 GPa. Each 1% of volume changes a by 0.41%, b by 0.09% and c by 0.70%, and the angles too.", "The r²SCAN+U+rVV10 gap changes by −71 meV when squeezed and by +69 meV when stretched, so dE/d ln V is 3.50 eV and dE/dP is −136.5 meV per GPa.", "The least direct gap changes by −63 meV when squeezed and by +32 meV when stretched. Those make no single slope. The squeezed side alone gives a dE/d ln V of 3.14 eV and the stretched side 1.59, and neither counts as a result.", "The integral of the spin density's size, which is 0.80 μB per atom, changes by −0.08% when squeezed and by +0.07% when stretched, so d ln m/d ln V is 0.04.", "The remaining notes are on the crystal's structure and ground state.", "The crystal's relaxation moved far from the starting structure."]}, "run_times": {"this_property": ["r²SCAN+U+rVV10 relaxation in a fixed cell, 9 runs (20 atoms, 144 k-points, spin-polarised): from 23 s to 60 s (both of those: 5 steps) on 16 vCPUs, summing to 6.1 min.", "r²SCAN+U+rVV10 single point with band energies, 3 runs (20 atoms, 144 k-points, spin-polarised): from 10 s (bands at 38 k-points) to 33 s (bands at 40 k-points) on 16 vCPUs, summing to 75 s.", "Together these used 2.0 vCPU-hours."]}}